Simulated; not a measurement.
{"formula": "Sr2MnReO6", "space_group": "P2_1/c", "property": "relaxed structure and formation energy", "method": {"name": "r²SCAN+U (U = 1.7 eV on Mn)", "program": "dft", "known_error": "On oxides and halides with a U in our tests, it missed measured formation enthalpies by 0.03 eV per atom and volumes by 1% on average. Its competing phases and elements may have used any of our builds. Put on one zero, their energies agreed within 0.13 meV per atom in nine of ten, but about one magnetic run in fifty ended in another state."}, "notes": ["A learned potential took the relaxation's first steps, and DFT finished it. No distortion of lower symmetry was looked for, except any that an order of spins or orbitals brings, so the crystal may be unstable against one.", "The values with spin–orbit coupling rest on a further run, with no atom moved and the spins started along c. All the others leave it out.", "The hull is built from a list of measured and predicted phases of these elements, in the same method. Most of those were relaxed by a learned potential and then loosely by DFT, which in a few left the potential's cell as it was.", "The energies of the metals with a U, and of O₂, F₂ and Cl₂, each have a shift that is fitted to measured formation enthalpies.", "A label such as O1 counts that element's sites, in the structure's order.", "The formation energy is relative to fcc Sr (ferromagnetic in r²SCAN, unlike the real metal; the moments lower that metal by about 8 meV per Sr atom), Mn's fitted energy, hcp Re and O₂'s fitted energy.", "The magnetic orders were compared without spin–orbit coupling, which is strong on Re, and can change which is lowest.", "r²SCAN+U can choose the wrong magnetic order, or give one to a crystal that really has none."], "caution": "Some of these results are doubtful; see the notes after them.", "values": {"formation_energy_eV_per_atom": -2.587, "energy_above_hull_meV_per_atom": 0, "band_gap_eV": 0.0, "states_at_fermi_level_per_eV_per_atom": 0.17, "unenhanced_sommerfeld_coefficient_mJ_per_K2_per_mol_of_atoms": 0.39, "density_g_per_cm3": 6.65, "volume_Å3_per_atom": 12.79, "magnetic_order": "ferrimagnetic", "kind_of_order_is_decided_in_this_method": true, "net_moment_μB_per_formula_unit": 4.0, "formation_energy_with_spin_orbit_eV_per_atom": -2.584, "band_gap_with_spin_orbit_eV": 0.0, "states_at_fermi_level_with_spin_orbit_per_eV_per_atom": 0.16, "dimensions_of_bonding": 3, "is_polar": false, "nearest_neighbours_Å": {"Re–O": 1.89, "Mn–O": 2.12, "Sr–O": 2.53}, "neighbours": {"Sr": "10 O at 2.53 to 3.14 Å [2 more O at 3.26 to 3.30 Å]", "Mn": "6 O (2 at 2.12, 2 at 2.13 and 2 at 2.17 Å) [MnO₆ octahedron]", "Re": "6 O (2 at 1.89 and 4 at 1.94 Å) [ReO₆ octahedron]", "O1": "1 Re at 1.94 Å, 1 Mn at 2.13 Å (Re–O–Mn 162°) and 4 Sr (2 at 2.53 to 2.65 and 2 at 3.04 to 3.14 Å)", "O2": "1 Re at 1.94 Å, 1 Mn at 2.12 Å (Re–O–Mn 160°) and 3 Sr (1 at 2.53, 1 at 2.77 and 1 at 2.78 Å)", "O3": "1 Re at 1.89 Å, 1 Mn at 2.17 Å (Re–O–Mn 159°) and 3 Sr (1 at 2.56 and 2 at 2.79 Å)"}, "shortest_distances_of_other_pairs_Å": {"Sr–Mn": 3.33, "Sr–Re": 3.35, "Sr–Sr": 3.97, "Mn–Re": 3.99}, "lowest_mixture_of_other_formulas": [{"formula": "Sr5Re2O12", "space_group": "R-3c", "share_of_atoms": 0.633, "formation_energy_eV_per_atom": -2.775, "structure_is_from": "the Materials Project"}, {"formula": "MnO", "space_group": "Fm-3m", "share_of_atoms": 0.2, "formation_energy_eV_per_atom": -1.97, "structure_is_from": "the Materials Project"}, {"formula": "SrReO3", "space_group": "C2/m", "share_of_atoms": 0.167, "formation_energy_eV_per_atom": -2.464, "structure_is_by_analogy": true}], "energy_above_that_mixture_meV_per_atom": -25}, "measured": ["Measured: saturation moment per atom 0.28 μB (double perovskite, 4.2 K, at 5 T)."], "structure": {"cell": {"a": 5.651, "b": 5.638, "c": 9.839, "beta": 125.31}, "sites": [["Sr", "4e", 0.2513, 0.027, 0.748], ["Mn", "2a", 0, 0, 0], ["Re", "2d", 0.5, 0, 0.5], ["O", "4e", 0.205, 0.0076, 0.2622], ["O", "4e", 0.2589, 0.705, 0.0301], ["O", "4e", 0.332, 0.2334, 0.0292]], "relaxed_in": "r²SCAN+U (U = 1.7 eV on Mn)", "before_relaxation": {"source": "a calculated one from the Open Quantum Materials Database", "space_group": "P2_1/c", "cell": {"a": 5.669, "b": 5.654, "c": 9.79, "beta": 125.31}, "sites": [["Sr", "4e", 0.2535, 0.0249, 0.7496], ["Mn", "2a", 0, 0, 0], ["Re", "2d", 0.5, 0, 0.5], ["O", "4e", 0.1993, 0.0091, 0.2623], ["O", "4e", 0.2654, 0.7087, 0.0322], ["O", "4e", 0.3269, 0.2313, 0.0332]]}}, "notes_on_the_results": {"notes": ["The states at the Fermi level are averaged over about 0.1 eV. Its bands overlap so little that this average may be what gives it most of them, so they and the Sommerfeld coefficient are only rough.", "Through its 10 O, Sr shares faces with 2 Sr, 2 Mn and 2 Re, edges with 4 Sr, 2 Mn and 2 Re, and corners with 8 Sr. Through its 6 O, Mn shares faces with 4 Sr, edges with 4 Sr, and corners with 6 Re. Through its 6 O, Re shares faces with 4 Sr, edges with 4 Sr, and corners with 6 Mn.", "Another structure of this formula, one from the Materials Project in space group Fm-3m, lies 20 meV per atom above the crystal.", "Occupations of the d shells' natural orbitals, out of 1 for each spin, with U = 1.7 eV on Mn: Mn, majority 0.99 × 3, 0.98, 0.97 and minority 0.10, 0.09, 0.05 × 2, 0.04.", "The electrons with a U may settle in several states, and this is the lowest that a search found in this cell.", "It has no gap, as the valence and conduction bands overlap, by at least 0.17 eV.", "With spin–orbit coupling it has no gap, as the valence and conduction bands, of both spins together, overlap by at least 0.13 eV. Without it there is none, as they overlap by at least 0.17 eV. The two overlaps come from different k-points, so a change in them needn't all be the coupling's.", "The crystal comes out as a metal with its U, which suits insulators: a U favours moments, and an order of charges or orbitals that would open a gap can be missed."]}, "run_times": {"relaxation_and_ground_state": ["r²SCAN+U single point, 4 runs (20 atoms, spin-polarised): from 15 s (24 k-points, light settings) to 38 s (36 k-points) on 4 vCPUs (AMD EPYC), summing to 92 s.", "r²SCAN+U single point, 26 runs (spin-polarised): from 11 s (20 atoms, 120 k-points, light settings) to 2.1 min (40 atoms, 192 k-points) on 16 vCPUs (AMD EPYC), summing to 15 min.", "r²SCAN+U search for the lowest filling of the orbitals, 2 runs (20 atoms, 12 k-points, spin-polarised, light settings): 15 to 65 s each on 4 vCPUs (AMD EPYC).", "r²SCAN+U relaxation, 4 runs (spin-polarised): from 52 s (20 atoms, 150 k-points, 8 steps) to 2.0 min (40 atoms, 36 k-points, 9 steps) on 16 vCPUs (AMD EPYC), summing to 5.8 min.", "r²SCAN+U single point with band energies, 2 runs (20 atoms, 384 k-points, spin-polarised): 43 s (bands at 226 k-points) and 45 s (bands at 11 k-points) on 16 vCPUs (AMD EPYC).", "r²SCAN+U single point with density of states (20 atoms, 80 k-points, 640-point k-mesh for the density of states, spin-polarised): 25 s on 16 vCPUs (AMD EPYC).", "r²SCAN+U+SOC single point with density of states (20 atoms, 80 k-points, 640-point k-mesh for the density of states): 11 min on 16 vCPUs (AMD EPYC).", "r²SCAN+U+SOC single point with band energies (20 atoms, 80 k-points, bands at 18 k-points): 3.1 min on 16 vCPUs (AMD EPYC).", "Together these used 10 vCPU-hours."]}}